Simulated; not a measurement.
{"film": "Ru", "face": "Ru(0001)", "precursor": "Ru(tmm)(CO)3", "co_reactants": ["HCOOH"], "abbreviations": {"tmm": "trimethylenemethane, C4H6"}, "about": "A calculated cycle of thermal atomic layer deposition (ALD), in growth on one face of the film itself, so it says nothing of nucleation on another material. Its values are calculated, and use a measurement only where they say so. The precursor and the process may never have been tried, and volatility wasn't calculated. * marks an adsorbed species, (g) a gas and (s) a solid. Formulas show which atoms are joined, and no multiple bonds.", "caveat": "In rev-vdW-DF2's tests of this slab with Cl, CO and an adatom, a finer k-mesh than the energies' moved an energy of adsorption by up to 0.01 eV (0.5%), a wider cell (where the site was the same) by 0.01 eV (0.6%), and more held layers by 0.07 eV (3.3%), where the percentages are of those energies' mean size.", "series": ["Thermal ALD on Ru(0001) with HCOOH, in which the metal's precursor changes", "Thermal ALD on Ru(0001) from Ru(tmm)(CO)3, in which the co-reactant changes", "Thermal ALD from Ru(tmm)(CO)3 and HCOOH, in which the film or its face changes"], "conditions": "Ru(tmm)(CO)3 at 10 Pa for 2 s, then HCOOH at 100 Pa for 10 s, each followed by 5 s in vacuum.", "method": {"slab": "The slab was cut from the crystal at rev-vdW-DF2's lattice (a = 2.711, c = 4.276 Å), and is 6.4 Å thick, with its lowest 50% of atoms held.", "dft": "Plane-wave PAW DFT in our DFT code. Each adsorbed fragment and each step was calculated alone on a slab about 11 to 14 Å wide. Learned potentials proposed poses and paths, and rev-vdW-DF2 gave the structures and the adsorbates' harmonic vibrations. r²SCAN+rVV10, optB88-vdW and RPBE are single points on those. optB88-vdW is close kin to rev-vdW-DF2, so their agreement shows little. RPBE has no dispersion, and can leave a molecule unbound on those structures, which acts as a false barrier to its landing, so its kinetics means little for bulky precursors.", "network": "The steps were listed by rule: the loss of each ligand, the scissions of small fragments, chosen transfers of H and of ligands, and the ways to volatile products. A step outside that list may be faster. A metal complex or silane that any of our cycles doses is taken only in the pose in which it lands, even where a step makes it on the face. Some have a form that is lower by 0.2 to about 2 eV, so such a step can be far too slow. A larger ligand breaks down only by the one or two routes that a rough search with the learned potential PET-MAD found easiest, and takes H in one order. That choice matters: for one Ru precursor, adding other cycles' carbon fragments cut the growth 7 to 600 times, and the precursor's own deposition thousands of times.", "rates": "Harmonic transition-state theory, on the adsorbates' own modes less a saddle's lowest, with those under 50 cm⁻¹ raised to that, and ideal gases with their full entropy. There's no tunnelling, and equivalent paths count once. Diffusion and a molecule's landing in its adsorbed state are assumed to have no barrier. An atom joins or leaves a solid, with no barrier, as a bare adatom. On a flat face a lone one usually lies well above the solid, so the last ligand may leave more easily at a real step or island. A metal atom can also do so with one of the face's O, as at a kink, and in a further run with one halogen. Either can give etching, which may or may not be real. Where DFT's layers of a compound film's own elements, or of Al or Zn, gather into islands, atoms also pass straight between those and the solids, which can speed etching as well as growth, though a step's values are a lone adatom's. Other atoms first have to leave theirs.", "simulation": "Our own mean-field rate equations, with 15 sites a nm² and nothing fitted to measurements, ran from the clean face for up to 100 cycles. Residues can go on building up for thousands, so even a growth that isn't marked as still changing may later fall, or stop. By-products never return, one with a metal, Si or B but no C or H leaves no faster than its vapour pressure in that functional allows (where it isn't also a reactant, and the calculated solids and 100 Pa of O2 can make it up; RPBE's is often many powers of ten above the others', and can give false etching), and the face keeps its structure. In a cycle, residues stay on top and block the face, and a solid that their chemical potentials favour is only noted. The precursor was also run by itself, on the steps that all its cycles on this face share, and once more with its metal's carbides, nitrides, oxides and phosphides free to grow and one atomic layer of the film within reach. Any carbon of its own can also become graphite, with no barrier, in a third such run, and in no other. In those three its own O, and its N except on a nitride, are crowded as its other fragments are. No other solid has a surface of its own, so the model can miss the growth of an oxide that ends a real window. The cycles ended sooner only where they repeated exactly, or were very slow to integrate. Any others are marked as still changing if their deposit varied by over 5% plus 0.005 atoms a nm² in the last 30, unless they swing. A swing's mean can depend on the time steps. Bare foreign adatoms that are under 1e-20 a site name no solid, unless the face also holds islands of them, or bare carbon chains.", "crowding": "A fragment's binding weakens as in DFT's layers of it, or of one with the same two or more atoms other than H, and steeply beyond the densest, which a small cell can make too sharp for a large ligand. Any other, and NH3, is raised by the layer's spreading pressure times its van der Waals footprint, and if it's volatile by at most its binding. Any attraction in DFT's layers is left out, unless single atoms gather into islands. A gas with a calculated vapour pressure counts as volatile above 1e-4 Pa, a sharp switch that can itself start or stop the growth. Only this cycle's own layers lend their curves, so another cycle on this face may crowd the same fragment differently. A molecule that may lie on top of the layer takes almost no room, so one that evaporates slowly can pile up past a layer. A metal complex's saddle is raised as its reactants are, and any other by the mean of its two sides. There are no hydrogen bonds between unlike species, so NH3 and H2O are hindered too much. In 5678 of our rev-vdW-DF2 calculations of a fragment or a saddle in a layer of another, made after this rule was chosen, the mean rise was 0.52 eV, and 0.80 eV by this rule, whose mean error was 0.50 eV (77% of the rises' mean size). 40% of those layers were of O, CO, Cl or F, and 75% on pure metals. A full layer can jam, since a step's products need their whole size in it, which can give a false lack of growth. Growth can be very sensitive to those sizes: making one residue 7% smaller cut one cycle's a hundredfold, and giving fragments that differ only in H their own sizes, in place of one, moved some onsets by over 200 K, in several functionals alike. The model also assumes that H crowds only H, that bare metal atoms crowd only each other, that a co-reactant's own O, N, halogen, Si, B, Al or Zn species crowd only each other (but for O beside a halide or oxide precursor), and that all the rest crowd each other. In DFT's layers those groups do crowd each other. The assumption stands in for a real layer's defects and for reactions on top of it, so the groups' amounts can add up to more than a real face holds. One further run has a single group. Where a layer was calculated in two cells, and its lone fragment binds more strongly in the wider one than in the narrower, that gain is left out, as is any smaller repulsion."}, "checks_against_measurements": ["This model missed our pass mark against published processes (70% of each outcome right, and temperatures within 50 K, better than guessing their median and 75% in order). So did an earlier version, whose cases guided its changes. It ran at its own doses, on flat faces, and is fitted to no case, but wasn't built blind to any. Growth counted, self-limited or not, at any temperature that the paper tried, unless one foreign solid stayed favoured. The figures are rev-vdW-DF2's. Its new cases are too few for a pass. Of 6 processes that grew the metal, it grew it in 3, but all of those are just old cases with one more dose. In 6 that grew an oxide or a nitride, it grew no metal, but nothing else either. For 7 precursors, its temperatures of decomposition were a mean 219 K from the published ones (42% of the absolute temperature; +162 K with its sign), or 120 K (23%; +40 K) if their carbon can become graphite, against 85 K for guessing their median. Many of the published ones are only upper bounds, and one is disputed. On the old cases, which are no test of the changes, it grew the metal in 19 of the 24 that did (RPBE in 4, and rev-vdW-DF2 in 2 if every adsorbate crowds every other), and wrongly in 3 of the 11 that didn't. It was off by 78 K (16%; +58 K) in 18 lowest reported temperatures of growth, against 47 K for guessing, and by 267 K (50%; +255 K) in 8 of decomposition, or 126 K (24%; +37 K) with graphite, against 86 K. Temperatures outside 50 to 650 °C count as those ends, and without graphite 9 of the 15 precursors didn't decompose below 650 °C. Most of the processes that grew the metal burn the ligands of Ru, Rh or Ir, and none confirms the model's growth from a chloride, or of a silicide or an aluminide.", "Against the tabulated enthalpies of 26 whole reactions of 12 precursors (halides, carbonyls and RuO₄), for each molecule of precursor, the mean absolute error was 1.57 eV (47% of the mean size) in rev-vdW-DF2, 1.59 (47%) in r²SCAN+rVV10, 1.94 (57%) in optB88-vdW and 1.76 (52%) in RPBE. Every one was too far uphill in every method, so the methods' spread doesn't show this error. VASP repeated three of them in all but RPBE, and was a further 0.05 to 0.36 eV uphill (2% to 13% of the error). In rev-vdW-DF2, 93 differences between them of over 0.3 eV (5.1 on average) were 15% off, and 95% had the right sign. So rev-vdW-DF2 missed our pass mark (0.5 eV and 15%). For 3 that burn two precursors' ligands, the mean absolute error was 5.53 eV (8.9% of the mean size) in rev-vdW-DF2, 4.46 (7.1%) in r²SCAN+rVV10, 5.67 (9.1%) in optB88-vdW and 4.88 (7.8%) in RPBE. So rev-vdW-DF2 missed our pass mark (the same).", "Against 15 barriers of small molecules on Ru, Rh, Ir and NiAl, derived from measurements (three are those of functionals that match molecular beams, one of them RPBE), the mean absolute error was 0.41 eV (46% of the mean size) in rev-vdW-DF2, 0.50 (55%) in r²SCAN+rVV10, 0.35 (39%) in optB88-vdW and 0.16 (18%) in RPBE. On average rev-vdW-DF2 put the 7 from the gas 0.56 eV (77%) too low, the 5 splittings on the surface 0.29 eV (31%) too low and the 3 recombinations 0.28 eV (22%) too high. In rev-vdW-DF2, 29 differences between them of over 0.2 eV (0.87 on average) were 58% off, and 86% had the right sign. So rev-vdW-DF2 missed our pass mark (0.2 eV and 25%, with differences under 50% off and 85% right in sign). RPBE met it. Trends between faces are barely tested. No measured case had a halogen, a precursor or a large ligand, or was on Mo or a silicide.", "Against 9 binding energies of H, O and small molecules on Ru, Rh and Ir, derived from measurements, the mean absolute error was 0.33 eV (29% of the mean size) in rev-vdW-DF2, 0.49 (43%) in r²SCAN+rVV10, 0.33 (29%) in optB88-vdW and 0.29 (25%) in RPBE. In rev-vdW-DF2, all of them were too strong. RPBE's error is mostly that of NH₃ and two alkanes, which it binds too weakly or not at all. In rev-vdW-DF2, 7 differences between them of over 0.2 eV (0.61 on average) were 25% off, and 100% had the right sign. So rev-vdW-DF2 missed our pass mark (0.2 eV and 25%, with differences under 50% off and 85% right in sign). Trends between faces are barely tested. No measured case had a halogen, a precursor or a large ligand, or was on Mo or a compound."], "this_network": {"fragments": 60, "steps": {"with a saddle": 88, "with no saddle on their lowest proposed path": 2, "with an estimated top": 2}, "layers": 12}, "how_steps_are_given": "Each functional's list is the reaction energy and the barrier (electronic, in eV), and log10 of the rate constant per second at 200, 300 and 400 °C. All are for the bare face, and count from reactants that lie apart, so crowding changes them. A rate is the constant times each reactant's coverage, and a landing's is for one site at its dose's pressure. The bonds and the prefactor are rev-vdW-DF2's, and the prefactor goes with the electronic barrier at 300 °C. The lists of fastest steps rank only scissions, chosen transfers and desorption, and not additions or most other reverse steps, which may be faster.", "cycle": {"simulation": "rev-vdW-DF2's at 375 °C", "outcome": "self-limited growth", "its last cycle's balance for each Ru atom, to two figures, without traces but with side reactions, which an endless supply of gas can make huge": "Ru(tmm)(CO)3(g) + 760000 HCOOH(g) → Ru(s) + 720000 CO2(g) + 0.19 C2H2(g) + 35000 CO(g) + 720000 H2(g) + 35000 H2O(g)", "route": "One closed route along that cycle's net flows, for one unit of Ru. Others run beside it, so its net reaction needn't be the balance.", "net": {"reaction": "Ru(tmm)(CO)3(g) + 4 HCOOH(g) → Ru(s) + 11 CO(g) + 7 H2(g)", "electronic energy, and free energy at 200, 300 and 400 °C with each gas at 1 bar, in eV": {"rev-vdW-DF2": [12.13, 1.56, -0.23, -2.04], "r²SCAN+rVV10": [13.22, 2.66, 0.86, -0.94], "optB88-vdW": [11.39, 0.83, -0.97, -2.77], "RPBE": [10.56, -0.01, -1.8, -3.61]}, "agreement": "The functionals disagree on the sign at 300 °C, where they differ by up to 2.66 eV, or 276% of its mean size.", "by_other_methods": {"about": "Enthalpy at 298 K, partly from measurement. The gases and the solid's free atoms are in each method, in Gaussians, with rev-vdW-DF2's vibrations. The atoms condense by their elements' measured enthalpies of sublimation (CRC Handbook, 2000), and a compound forms from its elements in rev-vdW-DF2. It has no spin–orbit coupling, whose lowering of a heavy atom would put deposition further downhill. No rate or simulation uses it. Against the tabulated enthalpies of 12 reductions of gaseous halides and oxides by H₂, the mean absolute error was 0.46 eV (20% of the mean size) in ωB97M-V, 0.55 (23%) in ωB97M(2) and 0.35 (15%) in CCSD(T). So ωB97M-V missed our pass mark (0.5 eV and 15%). On the 26 reactions by which the slabs' methods were checked, the mean absolute error was 0.72 eV (21% of the mean size) in ωB97M-V, 0.85 (25%) in ωB97M(2) and 0.32 (9.4%) in CCSD(T). On the 3 that burn ligands, the mean absolute error was 1.68 eV (2.7% of the mean size) in ωB97M-V, 1.68 (2.7%) in ωB97M(2) and 0.32 (2.1%) in CCSD(T) (on the 1 that gave a value). No scored case had Rh or Ir.", "enthalpy_at_25_°C_eV": {"CCSD(T)": 6.95, "ωB97M-V": 7.03, "ωB97M(2)": 7.66}}}, "doses": [{"dose": "Ru(tmm)(CO)3", "sum": "Ru(tmm)(CO)3(g) → Ru(s) + CH2CC* + 3 CO(g) + 7/4 H2(g) + 1/2 CHC*", "steps": [{"step": "Ru(tmm)(CO)3(g) → Ru(tmm)(CO)3*", "rev-vdW-DF2": [-3.4, 0.0, 3.7, 3.7, 3.6], "r²SCAN+rVV10": [-4.0, 0.0, 3.7, 3.7, 3.6], "optB88-vdW": [-3.22, 0.0, 3.7, 3.7, 3.6], "RPBE": [-1.07, 0.0, 3.7, 3.7, 3.6]}, {"step": "Ru(tmm)(CO)3* → Ru(CH2C(CH)CH2)(CO)3* + H*", "rev-vdW-DF2": [-0.92, 0.36, 10.1, 10.5, 10.9], "r²SCAN+rVV10": [-1.0, 0.38, 9.9, 10.4, 10.8], "optB88-vdW": [-0.76, 0.49, 8.8, 9.5, 10.0], "RPBE": [-0.58, 0.59, 7.6, 8.5, 9.2], "bonds_at_the_saddle": "C–H 1.55 Å", "log10_prefactor": 13.7}, {"step": "Ru(CH2C(CH)CH2)(CO)3* → Ru(CO)3* + CH2C(CH)CH2*", "note": "Its top isn't a converged saddle, but is held where a learned potential's was.", "rev-vdW-DF2": [-0.03, 0.51, 7.8, 8.9, 9.6], "r²SCAN+rVV10": [-0.03, 0.59, 7.0, 8.2, 9.0], "optB88-vdW": [-0.05, 0.41, 8.9, 9.8, 10.4], "RPBE": [-0.11, 0.17, 11.4, 11.8, 12.1], "log10_prefactor": 13.4}, {"step": "Ru(CO)3* → Ru(CO)2* + CO*", "note": "Its top isn't a converged saddle, but is held where a learned potential's was.", "rev-vdW-DF2": [-0.11, 0.21, 11.0, 11.3, 11.6], "r²SCAN+rVV10": [-0.18, 0.24, 10.7, 11.1, 11.4], "optB88-vdW": [-0.08, 0.23, 10.8, 11.2, 11.5], "RPBE": [-0.05, 0.26, 10.4, 10.9, 11.2], "log10_prefactor": 13.2}, {"step": "CH2C(CH)CH2* → CH2C(C)CH2* + H*", "rev-vdW-DF2": [-0.33, 0.27, 11.1, 11.5, 11.8], "r²SCAN+rVV10": [-0.38, 0.26, 11.2, 11.6, 11.8], "optB88-vdW": [-0.29, 0.3, 10.7, 11.2, 11.5], "RPBE": [-0.29, 0.3, 10.7, 11.2, 11.5], "bonds_at_the_saddle": "C–H 1.59 Å", "log10_prefactor": 13.8}, {"step": "CH2C(C)CH2* → CH2C(C)CH* + H*", "rev-vdW-DF2": [0.1, 0.64, 7.6, 8.6, 9.3], "r²SCAN+rVV10": [0.06, 0.63, 7.7, 8.7, 9.4], "optB88-vdW": [0.21, 0.74, 6.5, 7.7, 8.5], "RPBE": [0.19, 0.72, 6.8, 7.9, 8.7], "bonds_at_the_saddle": "C–H 1.65 Å", "log10_prefactor": 14.2}, {"step": "CH2C(C)CH* → CH2CC* + CH*", "times": "1/2", "rev-vdW-DF2": [-0.5, 0.8, 5.6, 7.0, 8.0], "r²SCAN+rVV10": [-0.6, 0.85, 5.0, 6.5, 7.6], "optB88-vdW": [-0.48, 0.77, 5.9, 7.2, 8.2], "RPBE": [-0.49, 0.66, 7.0, 8.2, 9.0], "bonds_at_the_saddle": "C–C 1.87 Å", "log10_prefactor": 14.0}, {"step": "CH2C(C)CH* → CH2C(C)C* + H*", "times": "1/2", "rev-vdW-DF2": [0.2, 0.74, 6.7, 7.8, 8.6], "r²SCAN+rVV10": [0.14, 0.72, 6.9, 8.0, 8.8], "optB88-vdW": [0.31, 0.85, 5.5, 6.8, 7.8], "RPBE": [0.33, 0.88, 5.2, 6.6, 7.6], "bonds_at_the_saddle": "C–H 1.65 Å", "log10_prefactor": 14.3}, {"step": "Ru(CO)2* → Ru(CO)* + CO*", "rev-vdW-DF2": [0.18, 0.41, 9.1, 9.9, 10.5], "r²SCAN+rVV10": [0.25, 0.51, 8.0, 9.0, 9.7], "optB88-vdW": [0.07, 0.33, 10.0, 10.6, 11.1], "RPBE": [-0.23, 0.13, 12.1, 12.4, 12.6], "bonds_at_the_saddle": "Ru–O 3.27 Å", "log10_prefactor": 13.5}, {"step": "CH2C(C)C* → CH2CC* + C*", "times": "1/2", "rev-vdW-DF2": [-0.64, 0.5, 8.3, 9.3, 9.9], "r²SCAN+rVV10": [-0.77, 0.55, 7.8, 8.8, 9.5], "optB88-vdW": [-0.68, 0.42, 9.2, 10.0, 10.5], "RPBE": [-0.7, 0.29, 10.6, 11.1, 11.5], "bonds_at_the_saddle": "C–C 1.89 Å", "log10_prefactor": 13.7}, {"step": "Ru(CO)* → Ru* + CO*", "rev-vdW-DF2": [-0.19, 0.27, 10.0, 10.5, 10.9], "r²SCAN+rVV10": [-0.21, 0.27, 9.9, 10.5, 10.8], "optB88-vdW": [-0.22, 0.26, 10.1, 10.5, 10.9], "RPBE": [-0.22, 0.31, 9.6, 10.2, 10.6], "bonds_at_the_saddle": "Ru–C 2.84 Å", "log10_prefactor": 12.9}, {"step": "CO* → CO(g)", "times": "3", "rev-vdW-DF2": [2.03, 2.03, -5.3, -1.7, 0.8], "r²SCAN+rVV10": [2.22, 2.22, -7.3, -3.4, -0.6], "optB88-vdW": [1.99, 1.99, -4.8, -1.3, 1.1], "RPBE": [1.65, 1.65, -1.2, 1.7, 3.7], "log10_prefactor": 16.2}, {"step": "CH* + C* → CHC*", "times": "1/2", "rev-vdW-DF2": [0.3, 1.35, -1.4, 1.1, 2.9], "r²SCAN+rVV10": [0.41, 1.48, -2.8, 0.0, 1.9], "optB88-vdW": [0.32, 1.36, -1.5, 1.1, 2.8], "RPBE": [0.26, 1.31, -0.9, 1.5, 3.2], "bonds_at_the_saddle": "C–C 2.12 Å", "log10_prefactor": 13.0}, {"step": "2 H* → H2*, with no saddle by assumption", "times": "7/4", "note": "Many starts of H2* fell apart as they relaxed on the learned potential PET-MAD, so the simulation lets it split and rejoin with no saddle, beside any path that has one. DFT didn't test that.", "reaction_energy_eV": {"rev-vdW-DF2": 0.71, "r²SCAN+rVV10": 0.77, "optB88-vdW": 0.67, "RPBE": 0.66}}, {"step": "H2* → H2(g)", "times": "7/4", "rev-vdW-DF2": [0.52, 0.52, 9.1, 9.9, 10.5], "r²SCAN+rVV10": [0.69, 0.69, 7.3, 8.5, 9.3], "optB88-vdW": [0.44, 0.44, 9.9, 10.6, 11.1], "RPBE": [0.28, 0.28, 11.6, 12.0, 12.3], "log10_prefactor": 14.5}, {"step": "Ru* → Ru(s)", "reaction_energy_eV": {"rev-vdW-DF2": -1.34, "r²SCAN+rVV10": -1.37, "optB88-vdW": -1.26, "RPBE": -1.24}}]}, {"dose": "HCOOH", "sum": "4 HCOOH(g) + CH2CC* + 1/2 CHC* → 8 CO(g) + 21/4 H2(g)", "steps": [{"step": "HCOOH(g) → HCOOH*", "times": "4", "rev-vdW-DF2": [-0.84, 0.0, 5.1, 5.0, 5.0], "r²SCAN+rVV10": [-1.02, 0.0, 5.1, 5.0, 5.0], "optB88-vdW": [-0.86, 0.0, 5.1, 5.0, 5.0], "RPBE": [-0.19, 0.0, 3.1, 2.9, 2.8]}, {"step": "CH2CC* → CH2C* + C*", "rev-vdW-DF2": [-0.57, 1.02, 2.2, 4.1, 5.4], "r²SCAN+rVV10": [-0.69, 1.01, 2.3, 4.1, 5.4], "optB88-vdW": [-0.57, 1.03, 2.1, 4.0, 5.3], "RPBE": [-0.53, 1.03, 2.1, 4.0, 5.3], "bonds_at_the_saddle": "C–C 2.02 Å", "log10_prefactor": 13.1}, {"step": "HCOOH* → COOH* + H*", "times": "4", "rev-vdW-DF2": [-0.73, 0.22, 10.9, 11.1, 11.2], "r²SCAN+rVV10": [-0.86, 0.06, 12.6, 12.6, 12.5], "optB88-vdW": [-0.64, 0.34, 9.6, 10.1, 10.4], "RPBE": [-0.55, 0.55, 7.4, 8.3, 8.8], "bonds_at_the_saddle": "C–H 1.35 Å", "log10_prefactor": 13.1}, {"step": "COOH* → CO* + OH*", "times": "4", "rev-vdW-DF2": [-0.81, 0.45, 9.2, 10.0, 10.6], "r²SCAN+rVV10": [-0.89, 0.49, 8.8, 9.7, 10.3], "optB88-vdW": [-0.85, 0.4, 9.7, 10.4, 10.9], "RPBE": [-0.79, 0.43, 9.4, 10.2, 10.7], "bonds_at_the_saddle": "C–O 1.69 Å", "log10_prefactor": 14.0}, {"step": "CH2C* → CHC* + H*", "rev-vdW-DF2": [-0.1, 0.81, 6.2, 7.5, 8.4], "r²SCAN+rVV10": [-0.18, 0.77, 6.6, 7.8, 8.7], "optB88-vdW": [0.03, 0.94, 4.8, 6.3, 7.4], "RPBE": [0.05, 0.93, 4.9, 6.4, 7.4], "bonds_at_the_saddle": "C–H 1.48 Å", "log10_prefactor": 14.6}, {"step": "CO* → CO(g)", "times": "8", "values": "as above"}, {"step": "OH* + C* → COH*", "times": "4", "rev-vdW-DF2": [0.27, 1.41, -2.0, 0.6, 2.5], "r²SCAN+rVV10": [0.45, 1.58, -3.8, -0.8, 1.2], "optB88-vdW": [0.27, 1.4, -1.9, 0.7, 2.5], "RPBE": [0.01, 1.25, -0.2, 2.1, 3.7], "bonds_at_the_saddle": "C–O 2.02 Å", "log10_prefactor": 13.0}, {"step": "COH* → CO* + H*", "times": "4", "rev-vdW-DF2": [-0.74, 1.0, 3.8, 5.4, 6.5], "r²SCAN+rVV10": [-0.82, 1.03, 3.5, 5.1, 6.2], "optB88-vdW": [-0.79, 1.05, 3.3, 4.9, 6.1], "RPBE": [-0.88, 1.12, 2.5, 4.3, 5.5], "bonds_at_the_saddle": "O–H 1.31 Å", "log10_prefactor": 14.2}, {"step": "CHC* + H* → C2H2*", "times": "3/2", "rev-vdW-DF2": [0.07, 0.75, 5.4, 6.8, 7.8], "r²SCAN+rVV10": [0.15, 0.8, 4.9, 6.4, 7.5], "optB88-vdW": [0.02, 0.75, 5.4, 6.9, 7.8], "RPBE": [0.01, 0.74, 5.5, 6.9, 7.9], "bonds_at_the_saddle": "C–H 1.59 Å", "log10_prefactor": 13.4}, {"step": "C2H2* → 2 CH*", "times": "3/2", "rev-vdW-DF2": [-0.42, 0.8, 4.8, 6.2, 7.2], "r²SCAN+rVV10": [-0.53, 0.82, 4.5, 6.0, 7.0], "optB88-vdW": [-0.45, 0.78, 5.0, 6.3, 7.3], "RPBE": [-0.38, 0.79, 4.9, 6.3, 7.3], "bonds_at_the_saddle": "C–C 2.09 Å", "log10_prefactor": 13.2}, {"step": "CH* → C* + H*", "times": "3", "rev-vdW-DF2": [0.05, 0.84, 5.2, 6.6, 7.6], "r²SCAN+rVV10": [-0.04, 0.82, 5.4, 6.8, 7.8], "optB88-vdW": [0.11, 0.9, 4.6, 6.1, 7.2], "RPBE": [0.12, 0.9, 4.7, 6.2, 7.2], "bonds_at_the_saddle": "C–H 1.62 Å", "log10_prefactor": 14.1}, {"step": "2 H* → H2*", "times": "21/4", "rev-vdW-DF2": [0.71, 0.75, 5.9, 7.5, 8.5], "r²SCAN+rVV10": [0.77, 0.79, 5.4, 7.0, 8.2], "optB88-vdW": [0.67, 0.72, 6.4, 7.9, 8.9], "RPBE": [0.66, 0.7, 6.5, 7.9, 9.0], "bonds_at_the_saddle": "H–H 1.18 Å", "log10_prefactor": 14.1}, {"step": "H2* → H2(g)", "times": "21/4", "values": "as above"}]}]}, "competing_reactions": {"fastest_steps_of_each_reactant_and_ligand": {"Ru(tmm)(CO)3*": [{"step": "Ru(tmm)(CO)3* → Ru(CH2C(CH)CH2)(CO)3* + H*", "values": "as above"}, {"step": "Ru(tmm)(CO)3* → Ru(tmm)(CO)2* + CO*", "rev-vdW-DF2": [-0.79, 0.26, 9.1, 9.7, 10.1], "r²SCAN+rVV10": [-0.8, 0.28, 8.9, 9.4, 9.9], "optB88-vdW": [-0.86, 0.24, 9.4, 9.9, 10.2], "RPBE": [-0.97, 0.3, 8.7, 9.3, 9.8], "bonds_at_the_saddle": "Ru–C 2.22 Å", "log10_prefactor": 11.9}, {"step": "Ru(tmm)(CO)3* → Ru(CO)3* + tmm*", "note": "Its top is the highest of several saddles.", "rev-vdW-DF2": [-1.14, 0.41, 8.4, 9.1, 9.6], "r²SCAN+rVV10": [-1.18, 0.39, 8.6, 9.3, 9.7], "optB88-vdW": [-1.15, 0.49, 7.6, 8.4, 9.0], "RPBE": [-1.01, 0.68, 5.6, 6.8, 7.6], "bonds_at_the_saddle": "Ru–C 2.17 Å", "log10_prefactor": 12.7}, {"step": "Ru(tmm)(CO)3* → Ru(tmm)(CO)3(g)", "rev-vdW-DF2": [3.4, 3.4, -18.3, -12.0, -7.5], "r²SCAN+rVV10": [4.0, 4.0, -24.7, -17.2, -12.0], "optB88-vdW": [3.22, 3.22, -16.4, -10.3, -6.1], "RPBE": [1.07, 1.07, 6.5, 8.5, 9.9], "log10_prefactor": 17.9}], "HCOOH*": [{"step": "HCOOH* → HCOO* + H*", "rev-vdW-DF2": [-1.07, 0.31, 11.7, 12.0, 12.2], "r²SCAN+rVV10": [-1.23, 0.32, 11.6, 11.9, 12.1], "optB88-vdW": [-1.06, 0.33, 11.6, 11.9, 12.1], "RPBE": [-0.86, 0.39, 10.9, 11.4, 11.7], "bonds_at_the_saddle": "O–H 1.45 Å", "log10_prefactor": 14.7}, {"step": "HCOOH* → COOH* + H*", "values": "as above"}, {"step": "HCOOH* → HCO* + OH*", "rev-vdW-DF2": [-0.51, 0.26, 9.7, 10.1, 10.4], "r²SCAN+rVV10": [-0.65, 0.23, 10.1, 10.4, 10.7], "optB88-vdW": [-0.46, 0.25, 9.8, 10.2, 10.5], "RPBE": [-0.05, 0.57, 6.5, 7.4, 8.1], "bonds_at_the_saddle": "C–O 1.95 Å", "log10_prefactor": 12.4}, {"step": "HCOOH* → HCOOH(g)", "rev-vdW-DF2": [0.84, 0.84, 8.0, 9.4, 10.4], "r²SCAN+rVV10": [1.02, 1.02, 6.1, 7.8, 9.0], "optB88-vdW": [0.86, 0.86, 7.7, 9.2, 10.2], "RPBE": [0.19, 0.19, 13.0, 13.1, 13.1], "log10_prefactor": 16.8}], "tmm*": [{"step": "tmm* → CH2C(CH)CH2* + H*", "rev-vdW-DF2": [0.2, 0.77, 6.4, 7.6, 8.4], "r²SCAN+rVV10": [0.14, 0.75, 6.6, 7.7, 8.5], "optB88-vdW": [0.34, 0.91, 5.0, 6.4, 7.4], "RPBE": [0.33, 0.88, 5.2, 6.6, 7.6], "bonds_at_the_saddle": "C–H 1.60 Å", "log10_prefactor": 14.4}], "CO*": [{"step": "CO* → CO(g)", "values": "as above"}, {"step": "CO* → C* + O*", "rev-vdW-DF2": [-0.25, 2.03, -8.7, -5.1, -2.5], "r²SCAN+rVV10": [-0.44, 2.07, -9.1, -5.4, -2.8], "optB88-vdW": [-0.18, 2.13, -9.8, -5.9, -3.2], "RPBE": [0.21, 2.42, -12.9, -8.5, -5.4], "bonds_at_the_saddle": "C–O 1.77 Å", "log10_prefactor": 12.8}]}, "the_precursor_alone": {"about": "One dose and purge of the precursor on the clean face at 400 °C, in rev-vdW-DF2's simulation.", "gases_given_off_less_taken_up_per_nm2": {"CO(g)": 13, "H2(g)": 10, "Ru(tmm)(CO)3(g)": -4.3, "C2H2(g)": 2.2, "CH3CCH(g)": 0.023}, "left_on_each_nm2": {"C2*": 5.3, "CHC*": 0.43, "CH2CC*": 0.36, "CH*": 0.33, "C*": 0.052}, "one_of_its_routes": "Ru(tmm)(CO)3(g) → Ru(s) + C2H2(g) + 3 CO(g) + 2 H2(g) + C2*", "steps": [{"step": "Ru(tmm)(CO)3(g) → Ru(tmm)(CO)3*", "values": "as above"}, {"step": "Ru(tmm)(CO)3* → Ru(CH2C(CH)CH2)(CO)3* + H*", "values": "as above"}, {"step": "Ru(CH2C(CH)CH2)(CO)3* → Ru(CO)3* + CH2C(CH)CH2*", "values": "as above"}, {"step": "Ru(CO)3* → Ru(CO)2* + CO*", "values": "as above"}, {"step": "CH2C(CH)CH2* → CH2C(C)CH2* + H*", "values": "as above"}, {"step": "CH2C(C)CH2* → CH2C(C)CH* + H*", "values": "as above"}, {"step": "CH2C(C)CH* → CH2CC* + CH*", "values": "as above"}, {"step": "Ru(CO)2* → Ru(CO)* + CO*", "values": "as above"}, {"step": "CH2CC* → CH2C* + C*", "values": "as above"}, {"step": "Ru(CO)* → Ru* + CO*", "values": "as above"}, {"step": "CH2C* → CHC* + H*", "values": "as above"}, {"step": "CHC* → C2* + H*", "rev-vdW-DF2": [0.48, 1.31, 0.7, 2.9, 4.5], "r²SCAN+rVV10": [0.42, 1.31, 0.7, 2.9, 4.5], "optB88-vdW": [0.52, 1.35, 0.3, 2.6, 4.2], "RPBE": [0.55, 1.37, 0.0, 2.4, 4.0], "bonds_at_the_saddle": "C–H 1.60 Å", "log10_prefactor": 14.4}, {"step": "CO* → CO(g)", "times": "3", "values": "as above"}, {"step": "C* + H* → CH*", "rev-vdW-DF2": [-0.05, 0.79, 4.9, 6.4, 7.5], "r²SCAN+rVV10": [0.04, 0.86, 4.2, 5.8, 7.0], "optB88-vdW": [-0.11, 0.79, 5.0, 6.4, 7.5], "RPBE": [-0.12, 0.78, 5.1, 6.6, 7.6], "bonds_at_the_saddle": "C–H 1.62 Å", "log10_prefactor": 13.4}, {"step": "2 CH* → C2H2*", "rev-vdW-DF2": [0.42, 1.22, -0.2, 2.1, 3.7], "r²SCAN+rVV10": [0.53, 1.34, -1.6, 1.0, 2.7], "optB88-vdW": [0.45, 1.23, -0.4, 2.0, 3.6], "RPBE": [0.38, 1.17, 0.3, 2.5, 4.1], "bonds_at_the_saddle": "C–C 2.09 Å", "log10_prefactor": 12.8}, {"step": "C2H2* → C2H2(g)", "rev-vdW-DF2": [3.22, 3.22, -17.1, -11.2, -7.1], "r²SCAN+rVV10": [3.5, 3.5, -20.1, -13.7, -9.2], "optB88-vdW": [3.0, 3.0, -14.8, -9.3, -5.5], "RPBE": [2.42, 2.42, -8.7, -4.2, -1.1], "log10_prefactor": 17.1}, {"step": "2 H* → H2*, with no saddle by assumption", "times": "2", "values": "as above"}, {"step": "H2* → H2(g)", "times": "2", "values": "as above"}, {"step": "Ru* → Ru(s)", "values": "as above"}]}, "by_thermodynamics": {"about": "Each reactant's most favourable overall reaction by itself or with the film, whatever its rate, among the calculated solids and this network's gases, by rev-vdW-DF2's free energy at 300 °C.", "Ru(tmm)(CO)3": {"reaction": "Ru(tmm)(CO)3(g) → Ru(s) + 4 C(s) + 3/2 CO2(g) + 3/2 CH4(g)", "electronic energy, and free energy at 200, 300 and 400 °C with each gas at 1 bar, in eV": {"rev-vdW-DF2": [-3.36, -4.34, -4.53, -4.72], "r²SCAN+rVV10": [-3.42, -4.4, -4.59, -4.78], "optB88-vdW": [-3.28, -4.26, -4.45, -4.64], "RPBE": [-2.65, -3.63, -3.83, -4.01]}, "agreement": "The functionals agree on the sign at 300 °C, where they differ by up to 0.76 eV, or 17% of its mean size."}, "HCOOH": {"reaction": "HCOOH(g) → 3/4 CO2(g) + 1/4 CH4(g) + 1/2 H2O(g)", "electronic energy, and free energy at 200, 300 and 400 °C with each gas at 1 bar, in eV": {"rev-vdW-DF2": [-0.48, -0.78, -0.84, -0.9], "r²SCAN+rVV10": [-0.51, -0.81, -0.87, -0.93], "optB88-vdW": [-0.5, -0.8, -0.86, -0.92], "RPBE": [-0.62, -0.92, -0.98, -1.04]}, "agreement": "The functionals agree on the sign at 300 °C, where they differ by up to 0.14 eV, or 16% of its mean size."}}, "decomposition_in_the_gas": {"method": "Single points in Gaussian bases in our DFT code, on PBE0-D3(BJ) structures, for the single steps that a search with the learned potential OrbMol-v2 found likeliest. Saddles have transition-state theory's rates, and bonds that break without one a ceiling, from rejoining at every collision. The rates are for 10 Pa of the vapour in 100 Pa of N2, and are forward ones alone, so less is lost where the products rejoin. Surfaces, chains and routes of several steps aren't counted, and can be far faster. Against 5 measured rates of silanes' and aluminium alkyls' eliminations at high pressure, the rates were off by a mean factor of 18.1 in ωB97M-V, 19.8 in PBE0-D3(BJ) and 86.0 in r²SCAN-D4. As free-energy barriers, in ωB97M-V, 8 differences between them of over 0.2 eV (0.68 on average) were 29% off, and 100% had the right sign. So ωB97M-V missed our pass mark (tenfold, with differences under 50% off and 85% right in sign). No transition metal's rate was checked, nor the slowing at low pressure. These rates aren't in the simulation.", "Ru(tmm)(CO)3": {"fastest_at_400_°C": "Ru(tmm)(CO)3 → Ru(tmm)(CO)2 + CO", "log10 of a ceiling on the calculated channels' forward rate per second at 200, 300 and 400 °C": {"ωB97M-V": [-0.9, 2.5, 4.6], "PBE0-D3(BJ)": [-3.2, 0.6, 3.2], "r²SCAN-D4": [-3.7, 0.2, 2.9], "ωB97M(2)": [-2.6, 1.1, 3.6], "CCSD(T)": [-1.5, 2.0, 4.3]}}, "HCOOH": {"fastest_at_400_°C": "HCOOH → H2O + CO", "log10 of the calculated channels' forward rate per second at 200, 300 and 400 °C": {"ωB97M-V": [-18.4, -13.1, -9.4], "PBE0-D3(BJ)": [-18.0, -12.8, -9.1], "r²SCAN-D4": [-16.7, -11.7, -8.2], "ωB97M(2)": [-18.3, -13.0, -9.3], "CCSD(T)": [-18.4, -13.1, -9.3]}}}}, "simulated_growth": {"about": "Simulated every 25 °C. Growth is the metal's atoms a nm² in the last cycle, and counts from 0.15. It's unlimited, as in chemical vapour deposition, if it's over 30 or if a dose of the precursor by itself still deposits over a quarter as much after 200 to 1,900 s of it, on the shared steps, which lack any traps or routes that this cycle's add. That deposit may then still be changing, by tenfold or more. What one reactant deposits otherwise is named at about that share, and etching is a net loss of the metal. Such rates assume an endless supply of gas. Self-limited growth needn't be saturated, since the cycle may clear the residues that stop a reactant by itself. A window is where growth is self-limited, the metal's share of the deposit is within 9 at.% of the film's, the precursor doesn't go on depositing with its residues, and no foreign solid is named. One is named only if it's favoured at the end of every dose (in unlimited growth, of the precursor's), among the elements and the incomplete set of compounds, nearly all binary, that were calculated. The face also has to hold over one atom a nm² of each of its foreign elements, even if only in whole ligands, so a solid may be favoured within a window too. Of several, the one that gains most for each of its atoms is named, though another may be more stable. Wherever growth passed those tests as self-limited, up to five cycles were also run with the precursor's dose 100 times as long, and likewise with that of any co-reactant with Al or Zn. The precursor's part of a deposit is its metal, and that co-reactant's is all the rest. Unless that part was then under 4.5 atoms a nm², or under 7.5 times the usual growth, whole runs followed with the dose 10 and 100 times as long, and one that swings gives its mean. A rise from one length to the next is steep if each usual dose's length adds over 0.15 atoms a nm², and over a quarter of the usual growth. Growth doesn't count as self-limited where that part passes 45 atoms a nm² (80 for the precursor on a metal, with a co-reactant of Si or B, or with one of Al or Zn where the precursor alone deposits under 0.15) with or after a steep rise, even if it then levels off. Where the hundredfold dose gave under 45, but over 13.5 and over 22.5 times the usual growth, a dose 1,000 times as long was run too, which counts only if its own rise is steep. All those runs start from the clean face, which a longer dose can poison sooner, so a rise can be missed. The amounts are given up to 400 °C, and not for the further runs. All four functionals put every checked deposition from a halide, a carbonyl or RuO4 too far uphill, by about half of its enthalpy's mean size, so a lack of growth, or etching, may be false even where they agree.", "doubt": "The precursor's carbon has no sink in the model's main runs, so any that stays shuts the face, and limits the growth by assumption. A lack of deposition by the precursor alone, or a window's upper end, is therefore no sign that it's stable. In the other limit, if its carbon can also become graphite with no barrier, which may be too easy, the precursor alone first goes on depositing at 300 °C in rev-vdW-DF2. Only bare C atoms and chains become graphite, so any other fragments can jam the face, and delay that by over 100 K. Whether rev-vdW-DF2 has a window rests on which adsorbates are assumed to crowd each other.", "rev-vdW-DF2": {"outcomes": {"50 to 250 °C": "no growth of Ru, with solid C favoured", "275 to 350 °C": "self-limited growth, with solid C favoured", "375 °C": "self-limited growth", "400 to 425 °C": "self-limited growth; the precursor by itself deposits more if its residues can form RuC (which is unstable to its elements at 300 °C, and so stands for an impure film)", "450 °C": "growth; the deposit rises steeply with a longer dose of Ru(tmm)(CO)3, to several layers; the precursor by itself deposits more if its residues can form RuC (which is unstable to its elements at 300 °C, and so stands for an impure film)", "475 to 650 °C": "unlimited growth, with solid C favoured; the precursor by itself deposits more if its residues can form RuC (which is unstable to its elements at 300 °C, and so stands for an impure film)"}, "°C": [100, 150, 200, 250, 300, 350, 400], "Ru in a cycle": [0, 0, 0, 0.013, 1.5, 4.0, 5.2], "Ru from the precursor alone, with no sink for its carbon": [0, 0, 0, 0, 0.01, 0.12, 0.43], "the same if its residues can form solids": [0, 0, 0.0057, 0, 0.0053, 0.26, 1.4], "Ru from the precursor alone, if its residues can form solids, and its carbon graphite, with no barrier": [0.018, 0, 0, 0, 5.3, 5.5, 9.0], "atoms a nm² in a cycle with longer doses of Ru(tmm)(CO)3": {"400 °C": {"times as long": [1, 10, 100], "Ru": [5.2, 11, 58]}}, "C left in broken ligands by its first dose": [8.2, 15, 16, 15, 15, 14, 13], "at_250_°C_where_the_cycles_give_no_growth": {"left_on_each_nm2": {"O*": 9.2, "CH2CC*": 4.9, "CH3CC*": 0.092, "CH*": 0.076}, "most_limiting_step": "CH2CC* → CH2C* + C*, in the dose and purge of HCOOH. Its barrier on the bare face is 1.02 eV. Made ten times faster both ways, it raises the growth a few cycles later from 0.013 to 0.4, the most of 30 tried that pile up no residue. Over the last 20 of 200 more cycles the mean growth is 0.46 with that haste, and 0.013 without."}}, "r²SCAN+rVV10": {"outcomes": {"50 to 275 °C": "no growth of Ru, with solid C favoured", "300 to 400 °C": "self-limited growth, with solid C favoured", "425 to 450 °C": "self-limited growth; the precursor by itself deposits more if its residues can form RuC (which is unstable to its elements at 300 °C, and so stands for an impure film)", "475 °C": "growth; the deposit rises steeply with a longer dose of Ru(tmm)(CO)3, to several layers; the precursor by itself deposits more if its residues can form RuC (which is unstable to its elements at 300 °C, and so stands for an impure film)", "500 to 650 °C": "unlimited growth, with solid C favoured; the precursor by itself deposits more if its residues can form RuC (which is unstable to its elements at 300 °C, and so stands for an impure film)"}, "°C": [100, 150, 200, 250, 300, 350, 400], "Ru in a cycle": [0, 0, 0.0052, 0.032, 0.79, 2.7, 4.1], "Ru from the precursor alone, with no sink for its carbon": [0.014, 0, 0, 0, 0, 0.042, 0.21], "the same if its residues can form solids": [0.014, 0, 0, 0, 0, 0.067, 0.51], "Ru from the precursor alone, if its residues can form solids, and its carbon graphite, with no barrier": [0.015, 0, 0, 0, 0.0056, 5.4, 6.0], "C left in broken ligands by its first dose": [7.9, 11, 16, 16, 15, 15, 14], "at_275_°C_where_the_cycles_give_no_growth": {"left_on_each_nm2": {"O*": 12, "CH2CC*": 4.6, "CH*": 0.35, "CH3CC*": 0.088}, "most_limiting_step": "CO* → CO(g), in the dose and purge of HCOOH. Its barrier on the bare face is 2.22 eV. Made ten times faster both ways, it raises the growth a few cycles later from 0.14 to 0.5, the most of 34 tried that pile up no residue. Over the last 20 of 200 more cycles the mean growth is 0.5 with that haste, and 0.14 without."}}, "optB88-vdW": {"outcomes": {"50 to 250 °C": "no growth of Ru, with solid C favoured", "275 to 350 °C": "self-limited growth, with solid C favoured", "375 to 650 °C": "unlimited growth, with solid C favoured; the precursor by itself deposits more if its residues can form RuC (which is unstable to its elements at 300 °C, and so stands for an impure film)"}, "°C": [100, 150, 200, 250, 300, 350, 400], "Ru in a cycle": [0, 0, 0.0054, 0.12, 2.3, 4.7, 7.2], "Ru from the precursor alone, with no sink for its carbon": [0, 0, 0, 0.0052, 0.024, 0.96, 3.9], "the same if its residues can form solids": [0, 0, 0.006, 0, 0.047, 1.1, 6.3], "Ru from the precursor alone, if its residues can form solids, and its carbon graphite, with no barrier": [0, 0, 0, 0, 5.2, 5.5, 10], "C left in broken ligands by its first dose": [8.3, 16, 15, 15, 15, 14, 12], "at_250_°C_where_the_cycles_give_no_growth": {"left_on_each_nm2": {"O*": 8.9, "CH2CC*": 4.7, "CH*": 0.19, "C*": 0.074}, "most_limiting_step": "CO* → CO(g), in the dose and purge of HCOOH. Its barrier on the bare face is 1.99 eV. Made ten times faster both ways, it raises the growth a few cycles later from 0.12 to 0.55, the most of 35 tried that pile up no residue. Over the last 20 of 200 more cycles the mean growth is 0.55 with that haste, and 0.12 without."}}, "RPBE": {"outcomes": {"50 to 375 °C": "no growth of Ru, with solid C favoured", "400 to 425 °C": "self-limited growth, with solid C favoured", "450 to 650 °C": "self-limited growth"}, "°C": [100, 150, 200, 250, 300, 350, 400], "Ru in a cycle": [0, 0, 0, 0, 0, 0.017, 0.21], "Ru from the precursor alone, with no sink for its carbon": [0, 0, 0, 0, 0, 0, 0], "Ru from the precursor alone, if its residues can form solids, and its carbon graphite, with no barrier": [0, 0, 5.4, 58, 910, 3600, 4700], "C left in broken ligands by its first dose": [5.5, 9.5, 9.1, 7.7, 5.0, 4.2, 4.2], "at_375_°C_where_the_cycles_give_no_growth": {"left_on_each_nm2": {"C*": 4.0, "O*": 3.9}, "most_limiting_step": "C* + O* → CO*, in the dose and purge of HCOOH. Its barrier on the bare face is 2.21 eV. Made ten times faster both ways, it raises the growth a few cycles later from 0.048 to 0.33, the most of 27 tried that pile up no residue. Over the last 20 of 200 more cycles the mean growth is 0.33 with that haste, and 0.048 without."}}, "rev-vdW-DF2, if every adsorbate crowds every other": {"50 to 275 °C": "no growth of Ru, with solid C favoured", "300 to 350 °C": "self-limited growth, with solid C favoured", "375 to 650 °C": "unlimited growth, with solid C favoured; the precursor by itself deposits more if its residues can form RuC (which is unstable to its elements at 300 °C, and so stands for an impure film)"}}, "one_simulated_cycle": {"about": "Cycle 3 of rev-vdW-DF2's simulation at 375 °C, on each nm². Only the largest amounts are given.", "doses": [{"dose": "Ru(tmm)(CO)3", "gases_given_off_less_taken_up": {"CO(g)": 16, "H2(g)": 10, "Ru(tmm)(CO)3(g)": -4.3, "C2H2(g)": 0.83, "CH3CCH(g)": 0.012}, "left_after_its_purge": {"C2*": 3.5, "CH2CC*": 1.3, "CHC*": 0.77, "O*": 0.74, "CH*": 0.67, "C*": 0.07}}, {"dose": "HCOOH", "gases_given_off_less_taken_up": {"HCOOH(g)": -3300000, "H2(g)": 3100000, "CO2(g)": 3100000, "CO(g)": 150000, "H2O(g)": 150000, "C2H4(g)": 0.047}, "left_after_its_purge": {"O*": 3.4}}]}, "simulated_window_up_to_400_°C": {"rev-vdW-DF2": "375 °C", "r²SCAN+rVV10": "none", "optB88-vdW": "none", "RPBE": "none", "agreement": "The functionals disagree on whether there is one.", "rev-vdW-DF2, if every adsorbate crowds every other": "none", "what the precursor's own deposition leaves of each window if its carbon can also become graphite with no barrier": {"rev-vdW-DF2": "none"}, "caveat": "Within rev-vdW-DF2's window, a long dose of the precursor by itself favours solid C. It might go on decomposing on that solid, which the model can't show, so a real window may end far lower.", "solids_within_a_cycle": "At 375 °C rev-vdW-DF2 favours solid C after Ru(tmm)(CO)3, by 1.13 eV an atom. The model keeps such atoms on top, for another dose to remove, so a real film may be less pure, or that solid.", "self-limited growth, without the window's other conditions": {"rev-vdW-DF2": "275 to 400 °C", "r²SCAN+rVV10": "300 to 400 °C", "optB88-vdW": "275 to 350 °C", "RPBE": "400 °C"}}}